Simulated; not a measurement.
{"formula": "Ba3Cu2Sc2O5S2", "space_group": "I4/mmm", "property": "phonon spectrum", "method": {"name": "harmonic phonons by finite displacements in r²SCAN", "program": "The DFT code for the forces and phonopy 4.13 for the interpolation, with our own scripts for the force constants and sums", "known_error": "In our tests of r²SCAN on insulators without moments, the highest optical frequency at Γ, without any longitudinal shift, was typically 1.3% from the measured one (91 crystals) and the entropy at 298 K 1.2% (62), with nine in ten within about 6 and 4%, but one soft polar mode was 30% too low."}, "notes": ["The force constants are from frozen waves at 4 distinct wavevectors, on a superlattice that is at least 8 Å across.", "The LO–TO splitting is from Born charges and ε∞ found by perturbation theory with r²SCAN.", "The optical frequencies at Γ are without the shift of the longitudinal modes.", "On a superlattice under 10 Å across the displacements may be off by 5% or more, since it has few of the long waves on which they rest.", "The sums over the modes are given whether or not the crystal survives to each temperature, and leave out anharmonicity and thermal expansion.", "An instability between the calculated wavevectors could be missed, as could a weak one to a uniform strain.", "The Debye temperature is that of a Debye spectrum with the same mean frequency, and can lie far from the usual one, which rests on the sound waves.", "The dispersion's lines are in the reciprocal axes of the conventional cell, and run from Γ up to the wave that doubles the primitive cell. A point with * is interpolated, which is least sure for the lowest branches, and can make a real mode imaginary. At ζ = 0 the longitudinal modes have their shift for that direction. On a superlattice under 10 Å across, a low mode with * can be off by half or more, as one was in our test of HfVGe.", "Wavevectors q are in the reciprocal axes of the conventional cell.", "The remaining notes are on the crystal's structure and ground state.", "r²SCAN puts Cu's and Ag's filled d levels too high, so such a compound's gap is typically 0.8 to 1.5 eV too narrow, and can close."], "structure": {"cell": {"a": 4.136, "c": 27.257}, "sites": [["Ba", "2a", 0, 0, 0], ["Ba", "4e", 0, 0, 0.1462], ["Cu", "4d", 0, 0.5, 0.25], ["Sc", "4e", 0, 0, 0.4272], ["O", "2b", 0, 0, 0.5], ["O", "8g", 0, 0.5, 0.0832], ["S", "4e", 0, 0, 0.2969]], "relaxed_in": "r²SCAN", "starting_structure": "a calculated one from the Open Quantum Materials Database"}, "values": {"has_imaginary_modes": false, "highest_frequency_cm-1": 770, "optical_frequencies_at_gamma_cm-1": [44, 44, 60, 60, 72, 72, 73, 85, 85, 97, 114, 122, 155, 156, 156, 161, 161, 171, 180, 180, 209, 225, 225, 225, 248, 248, 257, 279, 299, 299, 301, 301, 361, 467, 467, 468, 468, 488, 715], "highest_longitudinal_frequency_at_gamma_cm-1": 770, "frequencies_at_zone_boundary_cm-1": {"q = (0, 0, 1)": [33, 33, 39, 39, 47, 47, 48, 58, 77, 77, 84, 84, 97, 128, 129, 158, 158, 160, 160, 178, 180, 180, 193, 209, 224, 225, 225, 248, 248, 260, 278, 299, 299, 301, 301, 439, 467, 467, 468, 468, 488, 770], "q = (1/2, 0, 1/2)": [53, 53, 60, 61, 64, 79, 80, 86, 99, 99, 100, 104, 107, 109, 134, 159, 170, 178, 180, 185, 192, 195, 218, 223, 250, 263, 276, 278, 285, 286, 294, 322, 325, 351, 383, 429, 443, 445, 465, 536, 613, 713], "q = (1/2, 1/2, 0)": [59, 65, 73, 74, 74, 75, 77, 84, 86, 114, 114, 115, 117, 117, 117, 131, 132, 172, 178, 198, 215, 215, 216, 231, 243, 245, 260, 261, 300, 300, 355, 366, 366, 385, 385, 433, 442, 445, 446, 567, 670, 724]}, "dispersion_cm-1": {"(ζ, 0, 0)": {"ζ = 0": [0, 0, 0, 44, 44, 60, 60, 72, 72, 73, 85, 89, 97, 114, 122, 155, 157, 157, 161, 171, 180, 180, 192, 209, 225, 225, 225, 248, 248, 257, 279, 299, 299, 301, 361, 390, 467, 467, 468, 488, 542, 715], "ζ = 1/2*": [53, 53, 60, 61, 64, 79, 81, 85, 99, 99, 100, 104, 107, 109, 135, 160, 170, 177, 180, 186, 192, 195, 218, 223, 250, 263, 276, 278, 285, 286, 294, 322, 325, 351, 383, 429, 443, 445, 465, 536, 613, 713], "ζ = 1": [33, 33, 39, 39, 47, 47, 48, 58, 77, 77, 84, 84, 97, 128, 129, 158, 158, 160, 160, 178, 180, 180, 193, 209, 224, 225, 225, 248, 248, 260, 278, 299, 299, 301, 301, 439, 467, 467, 468, 468, 488, 770]}, "(ζ, ζ, 0)": {"ζ = 0": [0, 0, 0, 44, 44, 60, 60, 72, 72, 73, 85, 89, 97, 114, 122, 155, 157, 157, 161, 171, 180, 180, 192, 209, 225, 225, 225, 248, 248, 257, 279, 299, 299, 301, 361, 390, 467, 467, 468, 488, 542, 715], "ζ = 1/4*": [55, 55, 61, 65, 66, 70, 80, 87, 90, 92, 98, 101, 102, 121, 122, 157, 166, 173, 175, 189, 209, 219, 223, 232, 233, 244, 255, 273, 283, 284, 310, 317, 319, 339, 397, 410, 439, 452, 455, 530, 614, 712], "ζ = 1/2": [59, 65, 73, 74, 74, 75, 77, 84, 86, 114, 114, 115, 117, 117, 117, 131, 132, 172, 178, 198, 215, 215, 216, 231, 243, 245, 260, 261, 300, 300, 355, 366, 366, 385, 385, 433, 442, 445, 446, 567, 670, 724]}, "(0, 0, ζ)": {"ζ = 0": [0, 0, 0, 44, 44, 60, 60, 72, 72, 85, 85, 90, 97, 114, 133, 157, 157, 161, 161, 170, 180, 180, 203, 209, 225, 225, 225, 248, 248, 257, 279, 299, 299, 301, 301, 439, 467, 467, 468, 468, 488, 770], "ζ = 1/2*": [19, 19, 27, 44, 44, 53, 53, 75, 75, 77, 84, 84, 97, 121, 132, 157, 157, 161, 161, 174, 180, 180, 199, 209, 224, 225, 225, 248, 248, 259, 278, 299, 299, 301, 301, 439, 467, 467, 468, 468, 488, 770], "ζ = 1": [33, 33, 39, 39, 47, 47, 48, 58, 77, 77, 84, 84, 97, 128, 129, 158, 158, 160, 160, 178, 180, 180, 193, 209, 224, 225, 225, 248, 248, 260, 278, 299, 299, 301, 301, 439, 467, 467, 468, 468, 488, 770]}}, "density_of_states": {"bin_width_cm-1": 40, "percent_of_modes": [0, 15, 18, 5, 11, 10, 10, 6, 5, 3, 3, 7, 1, 2, 1, 1, 0, 2, 0, 0]}, "mean_frequency_cm-1": 234, "mean_frequency_by_element_cm-1": {"Ba": 104, "Cu": 80, "Sc": 302, "O": 359, "S": 206}, "debye_temperature_of_the_mean_frequency_K": 450, "widest_gap_cm-1": 41, "branch_groups": [{"branches": 41, "range_cm-1": [0, 670], "kinetic_energy_percent": {"O": 34, "Ba": 22, "Cu": 15, "S": 15, "Sc": 14}}, {"branches": 1, "range_cm-1": [711, 770], "kinetic_energy_percent": {"O": 93}}], "zero_point_energy_meV_per_atom": 43.6, "vibrational_free_energy_meV_per_atom": {"50 K": 43, "100 K": 39, "200 K": 23, "298 K": -3, "600 K": -124, "1000 K": -342}, "vibrational_entropy_J_per_K_mol_atoms": {"50 K": 3.6, "100 K": 10.2, "200 K": 21.4, "298 K": 29.7, "600 K": 45.8, "1000 K": 58.3}, "isochoric_heat_capacity_J_per_K_mol_atoms": {"50 K": 6.5, "100 K": 12.8, "200 K": 19.3, "298 K": 21.8, "600 K": 24.0, "1000 K": 24.6}, "isochoric_specific_heat_at_298_K_J_per_g_K": 0.395, "mean_on_site_force_constant_N_per_m": {"Ba": 105, "Cu": 29, "Sc": 275, "O": 146, "S": 86}, "rms_displacement_along_one_axis_at_298_K_Å": {"Ba": 0.086, "Cu": 0.156, "Sc": 0.068, "O": 0.094, "S": 0.1}, "rms_displacement_along_one_axis_at_0_K_Å": {"Ba": 0.037, "Cu": 0.061, "Sc": 0.039, "O": 0.061, "S": 0.054}, "rms_displacement_by_axis_at_298_K_Å": {"Ba": {"c": 0.096, "perpendicular to c": 0.081}, "Cu": {"c": 0.124, "perpendicular to c": 0.17}, "Sc": {"c": 0.076, "perpendicular to c": 0.064}, "O": {"c": 0.11, "perpendicular to c": 0.085}, "S": {"c": 0.109, "perpendicular to c": 0.095}}}, "ground_state": {"method": "r²SCAN", "program": "dft", "energy_above_hull_meV_per_atom": 27, "magnetic_order": "none"}, "notes_on_the_results": {"notes": ["The zone's boundary is listed only where a wave doubles the cell. The softest mode there has 57% of its kinetic energy on Ba, 15% on Cu, 13% on Sc and 11% on O, and moves the atoms mostly perpendicular to c. Ba moves furthest."]}, "run_times": {"this_property": ["r²SCAN single point (14 atoms, 200 k-points): 19 s on 4 vCPUs (AMD EPYC).", "r²SCAN single point, 42 runs: from 16 s (14 atoms, 200 k-points) to 50 s (28 atoms, 100 k-points) on 16 vCPUs (AMD EPYC), summing to 24 min.", "r²SCAN DFPT permittivity and Born charges with their ground state (14 atoms, 81 k-points, further k-points of its own for the field's response): 17 s on 16 vCPUs (AMD EPYC).", "phonopy, phonon spectrum and thermal properties from given force constants (14 atoms): 3 s on 4 vCPUs (AMD EPYC).", "phonopy, phonon density of states from given force constants (14 atoms): 2 s on 4 vCPUs (AMD EPYC).", "phonopy, phonon dispersion from given force constants (14 atoms): 2 s on 4 vCPUs (AMD EPYC).", "Together these used 6.6 vCPU-hours."]}}